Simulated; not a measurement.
{"formula": "ZrAu3Zn2", "space_group": "P-3m1", "property": "orbital make-up of the electronic states", "method": {"name": "r²SCAN, with Löwdin's projections of the states", "program": "our DFT code", "known_error": "In our tests on 61 crystals, our DFT code and VASP agreed within 0.05 eV on a centre and 1 point on a share nine times in ten, but another choice of orbitals often changes a share by 10 to 60% of itself, and typically moves a centre by 0.1 eV, or by 0.3 for an early metal's d and 0.7 for a metal's p."}, "notes": ["Our DFT code projects the states on free atoms' orbitals, made orthogonal by Löwdin's method, and our own script averages over energy, so counts and shares are approximate.", "A shell's centre is the mean energy of the middle 80% of its filled states, over all its element's atoms, and its marks are the means around their 10% and 90% points. Its count includes its share of the bonds, so a formally empty shell has one too.", "In our tests against measurement (in arXiv:1505.05245 and arXiv:2007.11150), r²SCAN put the d states of Zn and Cd 1.6 to 3.2 eV too high.", "Energies are from the Fermi level, and states are counted down to −12 eV, or −17 for Zr 4d and Zn 3d. A shell may have gaps between its marks, so its centre is a mean and needn't be a level. Weight in a distant band can pull a mark far out, and the centre too.", "Densities of states are of both spins, and are converged to about 5%, except beside narrow peaks and in dips. Those at the Fermi level are averaged over about 0.1 eV, so beside a steep edge they take in its tail.", "The rest of the states lies in shells that aren't named, such as most elements' outer s, or in no orbital, as between the atoms. Most metals' empty p shells aren't projected on, so their neighbours' counts and shares take in part of that weight.", "These states are calculated without spin–orbit coupling, which would split Au 5d."], "structure": {"cell": {"a": 4.539, "c": 11.547}, "sites": [["Zr", "2d", "1/3", "2/3", 0.1739], ["Au", "2c", 0, 0, 0.2737], ["Au", "2d", "1/3", "2/3", 0.4279], ["Au", "2d", "1/3", "2/3", 0.928], ["Zn", "1a", 0, 0, 0], ["Zn", "1b", 0, 0, 0.5], ["Zn", "2d", "1/3", "2/3", 0.6731]], "relaxed_in": "r²SCAN", "starting_structure": "a calculated one from the Alexandria database"}, "values": {"filled_shells": {"Zr 4d": {"electrons_per_atom": 3.4, "centre_eV": -2.83, "lower_mark_eV": -6.7, "upper_mark_eV": -0.3}, "Au 5d": {"electrons_per_atom": 9.7, "centre_eV": -5.19, "lower_mark_eV": -6.8, "upper_mark_eV": -3.8}, "Zn 3d": {"electrons_per_atom": 10.0, "centre_eV": -7.75, "lower_mark_eV": -8.1, "upper_mark_eV": -6.7}}, "states_at_the_fermi_level_per_eV_per_atom": 0.39, "mean_states_per_eV_per_atom_in_ranges_from_the_fermi_level": {"−1.5 to 0 eV": 0.38, "−0.3 to 0 eV": 0.41, "0 to 0.3 eV": 0.37, "0 to 1.5 eV": 0.4}, "shares_at_the_fermi_level_percent": {"Zr 4d": 48, "Au 5d": 12, "Zn 3d": 1, "the rest": 39}, "states_at_the_fermi_level_per_eV_per_atom_of_its_element": {"Zr 4d": 1.13, "Au 5d": 0.089, "Zn 3d": 0.007}}, "ground_state": {"method": "r²SCAN", "program": "our DFT code", "energy_above_hull_meV_per_atom": 29, "magnetic_order": "none"}, "notes_on_the_results": {"notes": ["Within 1.5 eV of the Fermi level the density of states, per eV and atom and averaged over about 0.1 eV, is highest (0.81) at the upper end of that range. Within 1.5 eV of the Fermi level it is lowest (0.32) at the lower end of that range."]}, "run_times": {"this_property": ["Our DFT code, r²SCAN single point with density of states (12 atoms, 243 k-points, 1,734-point k-mesh for the density of states): 22 s on 16 vCPUs (AMD EPYC)."]}}